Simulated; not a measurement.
{"material": "P4/mbm Mo₃B₂(110) on Fm-3m La(110)", "family": "joints between two conductors", "design": {"substrate": "La Fm-3m", "film": "Mo3B2", "fit": 1}, "method": "One abrupt interface between two stoichiometric slabs in vacuum, at 0 K, with the film strained to the substrate. Indices are on the axes of each space group's standard setting. Each crystal was relaxed beforehand in r²SCAN+rVV10 in VASP. The learned potential PET-MAD ranked its faces and endings, and with D3 chose the arrangement, and but for magnetic metals and some other magnets set the film's thinning and inner displacements and each slab's far face, which DFT holds as they are. r²SCAN+rVV10 in our DFT code (PAW, 480 eV, dipole correction) relaxed up to 6 Å on each side of the interface, and the same atoms of each slab alone, for up to three pairs of endings. The values are those of the pair with the highest work of separation less the cost of its two cuts, which is the potential's less what the bare slabs gain in DFT.", "check_against_measurements": {"summary": "The works were compared with published values for 30 pairs. The 6 pairs of solid elements, whose values rest on estimated surface energies, were 0.27 J/m² off (root mean square), but the 24 of a metal on a carbide, nitride or boride, mostly measured as liquid drops and then raised by 28% (the median by which the solid metals' calculated surface energies exceed their liquids' measured surface tensions), were 1.3 J/m² too high on average, and their differences hardly beat predicting none (1.15 against 1.26 J/m²). The work functions of 41 faces, nearly all of elements, were 0.31 eV off, and 0.11 eV too low on average. Works between other compounds, and the distance, are unchecked. About a fifth of the library was added after this comparison: most of its magnets, ordered alloys and semimetals, every crystal of over 24 atoms, and those with Pr, Nd or a noble gas.", "properties": {"work of separation": {"bar": "missed, with an error in a change of 1.18 J/m², against a bar of 0.45 and 1.44 for predicting no change", "least_change_taken_as_resolved": "1.45 J/m²"}, "contact potential": {"bar": "missed, with an error in a change of 0.41 eV, against a bar of 0.30 and 0.82 for predicting no change", "least_change_taken_as_resolved": "0.45 eV"}}}, "warnings": ["Nothing tests how far the two crystals would react in time, or whether this interface could be grown. Other faces, endings or oxygen contents can give very different values."], "caution": "Some of these results are doubtful; see the notes after them.", "substrate": {"formula": "La", "space_group": "Fm-3m", "lattice_lengths_A": [5.255, 5.255, 5.255], "face": "(110)", "cells_in_the_ending": 1, "outer_planes_before_relaxing": "La, La at 1.9 Å", "bare_work_function_eV": 2.92}, "film": {"formula": "Mo3B2", "space_group": "P4/mbm", "lattice_lengths_A": [6.01, 6.01, 3.142], "face": "(110)", "cells_in_the_ending": 1, "outer_planes_before_relaxing": "B, Mo at 0.5 Å, Mo₂ at 1.2 Å, Mo at 1.8 Å", "on_the_relaxed_bare_face": "each element's outermost atom lies at a depth of 0.0 Å for B and 0.4 Å for Mo", "note": "The lattice lengths are the unstrained crystal's, and the bare levels the strained film's.", "bare_work_function_eV": 5.11}, "fit": "3 cells of Mo₃B₂(110) on 4 of La(110), with [001] along [1-1-1], in 78.1 Å² and 118 atoms; the film is strained by +0.9% and −3.5% in the plane and +0.9% along its normal", "values": {"work_of_separation_J_per_m2": 3.67, "shortest_distance_across_A": 2.52, "contact_potential_eV": 2.19}, "standard_errors": {"work_of_separation_J_per_m2": 0.19, "contact_potential_eV": 0.05, "shortest_distance_across_A": 0.04}, "definitions": {"work_of_separation_J_per_m2": "The energy to part the interface into two relaxed slabs, with the film still strained.", "shortest_distance_across_A": "The shortest distance between an atom of the substrate and one of the film.", "contact_potential_eV": "The film's work function less the substrate's, on the bare faces that join.", "standard_errors": "Rough allowances for tied endings, a field in a slab, charge in r²SCAN's bands or a semimetal's gap on the k-mesh. They aren't statistical, and leave out the method's own error."}, "search": ["the learned potential PET-MAD, with D3's dispersion, relaxed 30 placings of 3 pairs of endings, and has a work of separation of 3.68 J/m² for this one", "Mo₃B₂ ends, before relaxing and in one cell of its face, in B, Mo at 0.5 Å, Mo₂ at 1.2 Å, Mo at 1.8 Å"], "other_endings": ["in the same DFT with Mo₃B₂ ending in B, Mo₂B₂ at 1.0 Å, B at 1.9 Å, Mo at 2.4 Å, which ranks 0.12 J/m² behind: contact potential +2.08 eV and work of separation 3.28 J/m², with a bare work function of 5.00 eV for Mo₃B₂ and B–La nearest across (its joined cell's furthest atom, of La, moved 2.16 Å; less sure, for a rearranged joined cell, a rearranged bare slab and a slab that may have changed form)", "in the same DFT with Mo₃B₂ ending in Mo, Mo₂ at 0.7 Å, Mo at 1.3 Å, B at 1.8 Å, which ranks 0.36 J/m² behind: contact potential +2.03 eV and work of separation 3.05 J/m², with a bare work function of 4.94 eV for Mo₃B₂ and Mo–La nearest across (its joined cell's furthest atom, of La, moved 2.30 Å; less sure, for a rearranged joined cell, a rearranged bare slab and a slab that may have changed form)", "another pair of endings ties with the first, in this ranking or in the potential's alone, so its values could have come first"], "bonding": "shortest distance across 2.52 Å (B–La, the film's atom first); contacts within 1.17 times their covalent radii and 0.7 Å of both atoms' shortest: B–La 12.8 per nm² at 2.52–2.84 Å, Mo–La 21.8 per nm² at 2.92–3.61 Å", "structure": {"cell_A": [[7.431, 5.255, 0.0], [-7.431, 5.255, 0.0], [0.0, 0.0, 36.0]], "symbols": "La La La La La La La La La La La La La La La La La La La La La La La La La La La La Mo Mo B B B Mo Mo Mo Mo B Mo Mo B B B Mo Mo Mo Mo B Mo Mo B B B Mo Mo Mo Mo B Mo Mo B B B Mo Mo Mo Mo B Mo Mo B B B Mo Mo Mo Mo B Mo Mo B B B Mo Mo Mo Mo B Mo Mo B B B Mo Mo Mo Mo B Mo Mo B B B Mo Mo Mo Mo B Mo Mo B B B Mo Mo Mo Mo B", "substrate_atoms": 28, "positions_from_the_learned_potential_A": [[-3.72, 5.22, 6.53], [-1.87, 7.86, 8.15], [-3.71, 5.26, 10.01], [-1.86, 7.88, 11.88], [-3.88, 5.17, 13.16], [-3.87, 7.36, 16.02], [-6.11, 5.43, 16.35], [-0.01, 10.48, 6.53], [1.84, 2.61, 8.15], [-7.43, 5.26, 10.01], [1.86, 2.63, 11.88], [-0.2, 0.35, 13.21], [-0.5, 2.64, 16.15], [5.5, 4.58, 16.1], [-0.01, 5.22, 6.53], [1.84, 7.86, 8.15], [0.0, 5.26, 10.01], [1.86, 7.88, 11.88], [-0.09, 4.87, 13.13], [0.97, 7.84, 15.38], [-1.26, 5.93, 15.77], [3.71, 5.22, 6.53], [-1.87, 2.61, 8.15], [3.72, 5.26, 10.01], [-1.86, 2.63, 11.88], [3.59, 5.35, 13.29], [-3.41, 3.09, 15.57], [1.93, 4.74, 16.26], [3.64, 7.16, 29.41], [-5.63, 4.52, 29.42], [-1.55, 1.37, 29.47], [6.99, 5.05, 29.47], [-3.47, 4.09, 28.68], [5.2, 4.96, 28.1], [-4.69, 5.82, 27.44], [-2.25, 2.35, 27.43], [2.72, 8.47, 26.76], [6.44, 5.84, 26.26], [-1.38, 9.02, 25.26], [4.35, 6.17, 25.27], [-4.03, 4.88, 25.29], [-2.91, 3.3, 25.29], [6.44, 5.84, 24.32], [2.72, 8.47, 23.82], [-2.23, 2.34, 23.15], [-4.71, 5.84, 23.16], [5.2, 4.97, 22.5], [-3.47, 4.08, 21.97], [3.59, 7.23, 21.0], [-5.57, 4.43, 21.01], [-1.55, 1.4, 21.04], [7.02, 5.04, 21.05], [-3.46, 4.07, 20.07], [5.21, 4.96, 19.62], [-4.69, 5.84, 18.88], [-2.26, 2.29, 18.79], [2.7, 8.44, 18.41], [6.51, 5.89, 18.01], [1.17, 5.41, 29.41], [-0.68, 8.02, 29.42], [3.41, 4.87, 29.47], [4.52, 3.3, 29.47], [1.48, 7.59, 28.68], [2.72, 3.21, 28.1], [0.26, 9.32, 27.44], [2.71, 5.86, 27.43], [0.25, 6.72, 26.76], [3.96, 4.09, 26.26], [-3.86, 7.27, 25.26], [1.87, 4.42, 25.27], [0.92, 8.38, 25.29], [2.05, 6.8, 25.29], [3.96, 4.09, 24.32], [0.25, 6.72, 23.82], [2.72, 5.84, 23.15], [0.25, 9.34, 23.16], [2.72, 3.21, 22.51], [1.48, 7.59, 21.98], [1.1, 5.49, 21.01], [-0.62, 7.94, 21.01], [3.39, 4.89, 21.05], [4.53, 3.27, 21.05], [1.47, 7.59, 20.08], [2.71, 3.22, 19.63], [0.21, 9.33, 18.83], [2.77, 5.87, 18.83], [0.23, 6.74, 18.42], [3.92, 4.04, 18.02], [-1.31, 3.66, 29.41], [-3.16, 6.27, 29.42], [0.93, 3.12, 29.47], [2.04, 1.55, 29.47], [-0.99, 5.84, 28.68], [0.25, 1.46, 28.1], [-2.22, 7.57, 27.44], [0.23, 4.11, 27.43], [-2.23, 4.96, 26.76], [1.49, 2.34, 26.26], [-6.33, 5.52, 25.26], [-0.6, 2.66, 25.27], [-1.55, 6.63, 25.29], [-0.43, 5.05, 25.29], [1.49, 2.34, 24.32], [-2.23, 4.96, 23.82], [0.24, 4.09, 23.16], [-2.23, 7.59, 23.15], [0.25, 1.46, 22.51], [-1.0, 5.84, 21.97], [-1.36, 3.74, 21.0], [-3.1, 6.19, 21.01], [0.91, 3.15, 21.06], [2.06, 1.53, 21.06], [-1.02, 5.84, 20.06], [0.27, 1.49, 19.61], [-2.23, 7.59, 18.81], [0.22, 4.12, 18.83], [-2.28, 4.94, 18.39], [1.53, 2.4, 17.91]], "relaxed_positions_A": [[-3.72, 5.22, 6.53], [-1.87, 7.86, 8.15], [-3.71, 5.26, 10.01], [-1.86, 7.88, 11.88], [-3.69, 5.23, 13.38], [-3.96, 7.39, 16.4], [-6.14, 5.44, 16.74], [-0.01, 10.48, 6.53], [1.84, 2.61, 8.15], [-7.43, 5.26, 10.01], [1.86, 2.63, 11.88], [0.06, 0.1, 13.43], [-0.51, 2.65, 16.48], [5.51, 4.65, 16.43], [-0.01, 5.22, 6.53], [1.84, 7.86, 8.15], [0.0, 5.26, 10.01], [1.86, 7.88, 11.88], [0.1, 5.19, 13.32], [1.03, 7.85, 15.75], [-1.23, 6.04, 16.08], [3.71, 5.22, 6.53], [-1.87, 2.61, 8.15], [3.72, 5.26, 10.01], [-1.86, 2.63, 11.88], [3.72, 5.21, 13.5], [-3.45, 3.15, 15.9], [1.94, 4.72, 16.63], [3.64, 7.22, 29.81], [-5.64, 4.57, 29.82], [-1.55, 1.42, 29.87], [6.99, 5.11, 29.87], [-3.47, 4.14, 29.08], [5.2, 5.02, 28.5], [-4.7, 5.87, 27.83], [-2.25, 2.41, 27.83], [2.72, 8.52, 27.16], [6.44, 5.89, 26.66], [-1.38, 9.07, 25.66], [4.35, 6.22, 25.66], [-4.03, 4.93, 25.69], [-2.91, 3.35, 25.69], [6.44, 5.89, 24.72], [2.72, 8.52, 24.22], [-2.24, 2.39, 23.55], [-4.71, 5.89, 23.57], [5.2, 5.02, 22.89], [-3.47, 4.14, 22.35], [3.59, 7.28, 21.38], [-5.58, 4.51, 21.39], [-1.55, 1.44, 21.42], [7.01, 5.1, 21.43], [-3.47, 4.14, 20.47], [5.21, 5.01, 19.98], [-4.69, 5.89, 19.24], [-2.26, 2.38, 19.16], [2.71, 8.49, 18.81], [6.5, 5.95, 18.35], [1.16, 5.46, 29.81], [-0.68, 8.07, 29.82], [3.4, 4.92, 29.87], [4.51, 3.36, 29.87], [1.48, 7.64, 29.08], [2.72, 3.27, 28.5], [0.26, 9.38, 27.83], [2.71, 5.91, 27.83], [0.24, 6.77, 27.16], [3.96, 4.14, 26.66], [-3.86, 7.32, 25.66], [1.87, 4.47, 25.66], [0.92, 8.44, 25.69], [2.04, 6.85, 25.69], [3.96, 4.14, 24.72], [0.24, 6.77, 24.22], [2.72, 5.9, 23.56], [0.25, 9.39, 23.56], [2.72, 3.27, 22.89], [1.48, 7.64, 22.36], [1.11, 5.53, 21.39], [-0.62, 8.0, 21.39], [3.4, 4.94, 21.43], [4.53, 3.34, 21.42], [1.48, 7.64, 20.49], [2.72, 3.28, 19.98], [0.22, 9.36, 19.21], [2.76, 5.93, 19.19], [0.23, 6.78, 18.81], [3.93, 4.1, 18.35], [-1.31, 3.71, 29.81], [-3.16, 6.32, 29.82], [0.93, 3.17, 29.87], [2.03, 1.6, 29.87], [-1.0, 5.89, 29.08], [0.24, 1.51, 28.5], [-2.22, 7.62, 27.83], [0.23, 4.16, 27.83], [-2.23, 5.02, 27.16], [1.48, 2.39, 26.66], [-6.34, 5.57, 25.66], [-0.61, 2.72, 25.66], [-1.56, 6.68, 25.69], [-0.43, 5.1, 25.69], [1.48, 2.39, 24.72], [-2.23, 5.02, 24.22], [0.24, 4.14, 23.57], [-2.23, 7.64, 23.56], [0.25, 1.52, 22.89], [-0.99, 5.89, 22.35], [-1.36, 3.77, 21.38], [-3.1, 6.26, 21.39], [0.92, 3.2, 21.43], [2.05, 1.59, 21.44], [-1.01, 5.89, 20.47], [0.26, 1.54, 19.98], [-2.21, 7.63, 19.16], [0.22, 4.18, 19.2], [-2.26, 5.0, 18.77], [1.5, 2.44, 18.27]], "largest_force_eV_per_A": 0.065}, "notes_on_the_results": {"warnings": ["The joined cell has rearranged, moving an atom of La in La by 2.5 Å, and another search could end elsewhere.", "Alone, the slab of La has rearranged, moving an atom of La by 2.0 Å. Its bare levels are that slab's, and the work is measured against it.", "In the joined cell, through much of the slab of La, some distances between neighbours have changed by about 0.4 Å beyond any strain, so it may no longer have the structure that is named."]}, "run_times": ["structure search with the learned potential PET-MAD and D3 (118 atoms): 289 s on 16 vCPUs (AMD EPYC).", "r²SCAN+rVV10 relaxation of a slab in our DFT code, 5 runs (90 to 118 atoms): 72 to 626 s each on 16 vCPUs (Intel Xeon).", "r²SCAN+rVV10 single point of a slab in our DFT code, 5 runs (90 to 118 atoms): 47 to 292 s each on 16 vCPUs (AMD EPYC, Intel Xeon).", "r²SCAN+rVV10 relaxation of a slab in our DFT code (28 atoms): 378 s on 16 vCPUs (Intel Xeon).", "r²SCAN+rVV10 single point of a slab in our DFT code, 2 runs (28 to 118 atoms): 166 to 1,269 s each on 16 vCPUs (Intel Xeon).", "r²SCAN+rVV10 relaxation of a slab in our DFT code (118 atoms): 1,694 s on 16 vCPUs (Intel Xeon)."]}